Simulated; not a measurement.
{"formula": "Au5Zn2Al", "space_group": "Pbam", "property": "plasma frequency and Fermi velocity", "method": {"name": "r²SCAN", "program": "The DFT code and BoltzTraP2 26.3.1", "known_error": "In our tests on 28 metals, its plasma frequencies missed the measured ones by 13% in the median and were mostly too high, most of all in the magnets Fe and FeSn, at 1.7 and 2.6 times the measured."}, "notes": ["BoltzTraP2 interpolated the bands from 6579 irreducible k-points. The sums over the Fermi surface are at 300 K, without spin–orbit coupling. The plasma frequency is Drude's, unscreened. All electrons are taken to have one mean free path λ, which isn't calculated. Correlations that make electrons heavier are left out."], "values": {"plasma_frequency_eV": 7.5, "rms_fermi_velocity_1e5_m_per_s": 12.0, "resistivity_times_mean_free_path_1e-16_ohm_m2": 10.8, "lowest_plasma_frequency_eV": 7.23, "highest_plasma_frequency_eV": 7.82, "resistivity_times_mean_free_path_along_best_axis_1e-16_ohm_m2": 10.1, "resistivity_times_mean_free_path_along_worst_axis_1e-16_ohm_m2": 11.3}, "structure": {"cell": {"a": 5.592, "b": 10.968, "c": 4.238}, "sites": [["Au", "2a", 0, 0, 0], ["Au", "4g", 0.0904, 0.2664, 0], ["Au", "4h", 0.1836, 0.6039, 0.5], ["Zn", "4h", 0.1663, 0.8597, 0.5], ["Al", "2c", 0, 0.5, 0]], "relaxed_in": "r²SCAN", "starting_structure": "a calculated one from the Alexandria database"}, "ground_state": {"method": "r²SCAN", "program": "dft", "energy_above_hull_meV_per_atom": 18, "magnetic_order": "none"}, "notes_on_the_results": {"notes": ["The plasma frequency is 7.82 eV along c, 7.46 along b and 7.23 along a, with a root mean square of 7.50. On their own k-mesh, these sums have 0.24 states per eV and atom at the Fermi level.", "The resistivity times λ is 10.1 × 10⁻¹⁶ Ω m² along c, 11.1 along b and 11.3 along a, with a harmonic mean of 10.8."]}, "run_times": {"this_property": ["r²SCAN single point with band energies, 21 runs (16 atoms, 180 k-points): from 22 s (bands at 64 k-points) to 1.7 min (bands at 823 k-points) on 16 vCPUs (Intel Xeon), summing to 22 min.", "BoltzTraP2, band interpolation and Boltzmann transport, 5 runs (16 atoms, 8 bands): from 17 s (936 irreducible k-points) to 48 s (2,424 irreducible k-points) on 4 vCPUs (Intel Xeon), summing to 2.0 min.", "BoltzTraP2, band interpolation and Boltzmann transport (16 atoms, 8 bands, 6,579 irreducible k-points): 3.0 min on 32 vCPUs (AMD EPYC).", "Together these used 7.6 vCPU-hours."]}}